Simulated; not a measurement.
{"fragment": "Al(CH3CH(CH2)CH3)2", "formula": "AlC8H18", "abbreviations": {"CH3CH(CH2)CH3": "isobutyl, C4H9"}, "face": "RhAl(110)", "about": "Part of a network of reactions for the thermal atomic layer deposition of RhAl on itself. The slab was cut from the crystal at rev-vdW-DF2's lattice (a = 2.990 Å), and is 6.4 Å thick, with its lowest 50% of atoms held and Al and Rh outermost. In rev-vdW-DF2 it had the lowest surface energy of 8 endings of 5 low-index faces that aren't polar, each in its smallest cell, at chemical potentials midway between those of the film's equilibria with its two neighbouring solids. In rev-vdW-DF2's tests of this slab with Cl, CO and an adatom, a finer k-mesh than the energies' moved an energy of adsorption by up to 0.04 eV (2.3%), a wider cell (where the site was the same) by 0.009 eV (0.5%), and more held layers by 0.06 eV (3.7%), where the percentages are of those energies' mean size.", "method": "Plane-wave PAW DFT. rev-vdW-DF2 made the structures and vibrations, from starts that learned potentials proposed, and r²SCAN+rVV10, optB88-vdW and RPBE are single points on those structures. optB88-vdW is close kin to rev-vdW-DF2, so their agreement shows little, and RPBE has no dispersion, so it binds large fragments too weakly. A star marks what is adsorbed. Each fragment is alone in its cell on a clean face, where a film that grows is crowded and rough. Energies are electronic, with no zero-point energy unless they say so. The slab is Al32Rh32, with its lowest 32 atoms held, in a cell of 1.01 nm² by 25 Å, with a dipole correction. Its k-mesh is 2×2 shifted for structures and 3×3 for energies, which are extrapolated from a Gaussian smearing of 0.2 eV. Each energy had a search for lower electronic states. rev-vdW-DF2's also tested for a magnet, and the other methods have spin only where it found one. Free molecules and solids were relaxed in rev-vdW-DF2 too, in cells and meshes of their own, and each method has one cutoff for them and the slab. Atoms count as bonded within 1.22 times the sum of their covalent radii plus 0.1 Å, and hollows of different stacking aren't told apart. Wavenumbers are with the slab held still, so by the reduced mass the stretch of a bond to one of its atoms is too low, by up to about half where that atom is much the lighter.", "search": "The learned potential PET-MAD relaxed 112 starts, which were made by docking it at random sites. It then tried 96 changes to the lowest. Another learned potential relaxed 144 more starts. DFT relaxed 5 of the proposed structures.", "known_errors": ["Against 9 binding energies of H, O and small molecules on Ru, Rh and Ir, derived from measurements, the mean absolute error was 0.33 eV (29% of the mean size) in rev-vdW-DF2, 0.49 (43%) in r²SCAN+rVV10, 0.33 (29%) in optB88-vdW and 0.29 (25%) in RPBE. In rev-vdW-DF2, all of them were too strong. RPBE's error is mostly that of NH₃ and two alkanes, which it binds too weakly or not at all. In rev-vdW-DF2, 7 differences between them of over 0.2 eV (0.61 on average) were 25% off, and 100% had the right sign. So rev-vdW-DF2 missed our pass mark (0.2 eV and 25%, with differences under 50% off and 85% right in sign). Trends between faces are barely tested. No measured case had a halogen, a precursor or a large ligand, or was on Mo or a compound.", "In all 26 whole reactions that were checked against tabulated enthalpies (of metal halides, carbonyls and RuO₄), all four methods put the way from the gaseous precursor to the film too far uphill, by a mean 1.6 to 1.9 eV a molecule (47% to 57% of the mean size). Their spread doesn't show this error, and how it's shared among the steps is unknown.", "A random 75 early fragments were searched again, about three times as hard and from another seed. In rev-vdW-DF2 that found a state over 0.1 eV lower (3% of a mean formation energy) in 6 of them, by at most 0.8 eV. The larger ones among them had had about 50 to 65 starts on PET-MAD, where later ones have 112."], "formation_energy_eV": {"reaction": "Al(solid) + 8 CH4(g) → Al(CH3CH(CH2)CH3)2* + 7 H2(g)", "rev-vdW-DF2": 3.13, "r²SCAN+rVV10": 3.56, "optB88-vdW": 2.88, "RPBE": 5.82, "range": "2.94 eV, 76% of their mean size (0.68 eV without RPBE)", "signs": "agree"}, "in_rev-vdW-DF2": {"bonded": "Al to 1 Rh", "bonds_to_the_slab_Å": {"Al1–Rh(s)": [2.45]}, "own_bonds_Å": {"Al1–C2": 2.0, "C2–C5": 1.53, "C5–H6": 1.15, "C5–C7": 1.53, "C5–C11": 1.53, "Al1–C15": 2.0, "C15–C18": 1.53, "C18–H19": 1.15, "C18–C20": 1.53, "C18–C24": 1.53}, "bader_charge_e": 0.56, "bader_charges_e": {"Al1": 2.02, "C2": -0.66, "C5": 0.07, "C7": 0.02, "C11": 0.02, "C15": -0.66, "C18": 0.07, "C20": 0.02, "C24": 0.02}, "work_function_eV": {"clean": 5.05, "with_it": 4.47}, "d_band_centre_of_the_bonded_atoms_when_clean_eV": -1.61, "largest_move_of_a_slab_atom_Å": 0.07, "wavenumbers_cm-1": "38 47 49 54 60 90 103 116 119 152 181 200 227 243 245 271 272 330 343 374 380 428 435 554 608 627 656 803 804 881 881 931 932 937 939 975 989 1025 1035 1115 1116 1146 1146 1159 1160 1228 1229 1248 1249 1340 1341 1359 1359 1380 1382 1418 1420 1425 1428 1438 1441 1442 1443 2374 2382 2868 2870 2907 2908 2913 2915 2922 2926 2967 2968 2977 2981 2981 2981 2985 2987", "poses_and_their_eV_above_it_on_the_structures_mesh": [["Al to 1 Rh", 0.0], ["Al to 1 Rh", 0.05], ["Al to 2 Al and 2 Rh", 0.12], ["Al to 2 Al and 2 Rh", 0.16]], "structure_Å": "Al1 0.00 0.00 2.33; C2 -1.47 -0.85 3.40; H3 -2.35 -0.20 3.25; H4 -1.21 -0.78 4.47; C5 -1.83 -2.29 3.06; H6 -1.86 -2.40 1.92; C7 -3.23 -2.69 3.54; H8 -3.28 -2.66 4.65; H9 -3.49 -3.72 3.22; H10 -3.99 -2.01 3.15; C11 -0.77 -3.28 3.55; H12 0.23 -3.04 3.14; H13 -1.01 -4.31 3.26; H14 -0.69 -3.24 4.65; C15 1.46 0.85 3.40; H16 2.35 0.21 3.26; H17 1.20 0.78 4.47; C18 1.82 2.30 3.07; H19 1.86 2.40 1.92; C20 3.22 2.70 3.55; H21 3.99 2.02 3.17; H22 3.47 3.73 3.23; H23 3.26 2.67 4.65; C24 0.75 3.28 3.54; H25 0.67 3.25 4.64; H26 0.99 4.31 3.25; H27 -0.24 3.03 3.13; Rh(s) 0.00 0.00 -0.11"}, "run_times": ["a search for a fragment's poses with the learned potential PET-MAD (91 atoms): 611 s on 16 vCPUs (AMD EPYC).", "relaxations with a learned potential, and not DFT (91 atoms): 37 s on one shared H100.", "rev-vdW-DF2 relaxation of a slab, 6 runs (64 to 91 atoms): 21 to 350 s each on 16 vCPUs (AMD EPYC, Intel Xeon).", "rev-vdW-DF2 single point on a slab, with a search for lower electronic states, 3 runs (64 to 91 atoms): 12 to 169 s each on 16 vCPUs (AMD EPYC).", "r²SCAN+rVV10 single point on a slab, with a search for lower electronic states, 2 runs (64 to 91 atoms): 72 to 157 s each on 16 vCPUs (AMD EPYC, Intel Xeon).", "optB88-vdW single point on a slab, with a search for lower electronic states, 2 runs (64 to 91 atoms): 21 to 184 s each on 16 vCPUs (AMD EPYC, Intel Xeon).", "RPBE single point on a slab, with a search for lower electronic states, 2 runs (64 to 91 atoms): 18 to 56 s each on 16 vCPUs (AMD EPYC, Intel Xeon).", "rev-vdW-DF2 force constants of an adsorbate by finite differences in the DFT code, 5 runs (91 atoms): 306 to 704 s each on 16 vCPUs (AMD EPYC, Intel Xeon)."]}